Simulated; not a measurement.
{"formula": "CoCl2", "space_group": "R-3m", "property": "the electronic permittivity and Born charges in a chosen functional, on the same structure", "method": {"name": "the electrons' response, starting from the crystal as relaxed in r²SCAN+U+rVV10 (U = 2.3 eV on Co)", "program": "our DFT code", "settings": {"functional": "pbesol"}, "as_run": ["Our DFT code calculated the response to a field by perturbation theory in PBEsol, on the structure from r²SCAN+U+rVV10, in its magnetic order."], "in_general": "Perturbation theory in the chosen functional, with no U, gives the electrons' response to a uniform field, with local fields and exchange and correlation. The structure and magnetic order stay the ground state's, so a difference between functionals is the electrons' alone. Against about 20 crystals' measurements, the mean permittivity in PBEsol was typically 10% high, in r²SCAN 4% high and in HSE06 2% off, more at narrow gaps. Our DFT code, or in a repeat VASP, gives the permittivity and the Born charges, and our own scripts impose the crystal's symmetry and the charges' sum rule, and take square roots for the indices."}, "structure": {"cell": {"a": 3.555, "c": 17.177}, "sites": [["Co", "3a", 0, 0, 0], ["Cl", "6c", 0, 0, 0.2559]], "relaxed_in": "r²SCAN+U+rVV10 (U = 2.3 eV on Co)", "starting_structure": "a measured one from the Crystallography Open Database"}, "values": {"electronic_permittivity_in_PBEsol": null, "refractive_index_in_PBEsol": null, "birefringence_in_PBEsol": null}, "notes_on_the_results": {"notes": ["Our DFT code calculated the response to a field by perturbation theory in PBEsol, on the structure from r²SCAN+U+rVV10, in its magnetic order.", "This tool's values are printed only as calculated, and are too unsure to count as results. In PBEsol the least direct gap is under our limit of 0.3 eV, below which the response to a field may not be converged.", "Electronic permittivity ε∞, with the ions held: 28.60 in the plane of a and b and 3.80 along c, with a mean of 20.34. Well below the gap and above the vibrations, the mean gives a refractive index of 4.509, and the birefringence is 3.397, with the lower index for a field along c.", "Born charges in e, as means over directions: Co +1.62 (principal values +1.11, +1.88 and +1.88), Cl −0.81 (principal values −0.94, −0.94 and −0.55)."]}, "run_times": {"this_calculation": ["Our DFT code, PBEsol single point (6 atoms, 100 k-points, spin-polarised): 4 s on 4 vCPUs (Intel Xeon).", "Our DFT code, PBEsol DFPT permittivity and Born charges with their ground state (6 atoms, 100 k-points, 8,064-point k-mesh for the field's response in a reduced basis, 10,800-point k-mesh for the sum of the electric susceptibility, spin-polarised): 11 min on 32 vCPUs (AMD EPYC).", "Together these used 5.8 vCPU-hours."]}}